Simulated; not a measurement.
{"material": "amorphous SiO₂/largely crystalline HfO₂ with an oxide layer of 50% In and 50% Li, at 3.6×10¹⁴ cations/cm²", "family": "thinner and thicker dipole layers between amorphous silica and largely crystalline hafnia", "design": {"dopant": "Li", "codopant": "In", "share": 50, "cations": 4}, "added_cations_1e14_per_cm2": {"In": 1.81, "Li": 1.81}, "method": "Learned potentials made this structure. NEP89 quenched the two films, and PET-MAD relaxed them, and then, with every mass set to 25 u, melted the middle of the stack at 5000 K, held it at 3200 K for 4.5 ps, cooled it to 1400 K in 9 ps and then to 100 K, and relaxed it. r²SCAN at 500 eV (PAW, Γ point, dipole correction) then relaxed it for up to 12 steps, towards 0.12 eV/Å. Atoms tagged 0 stayed where the potentials put them, and those tagged 2 moved as one body. The undoped stacks' and crystalline oxides' values were calculated beforehand in the DFT code, with the same PAW files. A threshold shift is the vacuum step of a blank, which is the same stack with a layer of HfO₂, less this stack's. The blank's layer has as many cations as this one. What HSE06 adds to the blank is taken from a blank with eight. No cell was tested for whether bonds still join the silica to the hafnia.", "check_against_measurements": "At this dose the method failed its check. With La, Al and Y, mean shifts from the blank were 0.165 V off, where predicting no shift gives 0.166, though the three came out in the measured order. From the stack with no layer, which wasn't the check's zero, they were 0.05 V off. The measured values were interpolated or scaled from other doses, and the other elements and quantities are unchecked at this one. No measured shift was compared for In. No measured shift was compared for Li.", "limits": "There is no silicon channel, gate metal or fixed charge, and the layer was put at the interface by hand. The potentials have no explicit long-range electrostatics. PET-MAD's energies favour large dipoles more than r²SCAN's do, so it probably exaggerates differences between layers. The slab's free faces can set its gap. The melt's height is fixed by an assumed volume for each oxide, which the added thickness mostly repeats.", "note": "This is one small glass. Its step scatters from glass to glass by 0.6 to 1.2 V, depending on the layer, so only the mean of many is a prediction. A state's shares are as the DFT code divides it among the atoms, and another division would give other shares.", "zero_of_the_shifts": "The blank only adds HfO₂ to HfO₂, which should shift nothing, yet its vacuum step lies 0.21 ± 0.05 V from that of the stack with no layer, for an unknown cause. So the zero of these shifts is unsure by about that much, and those from the blank were mostly more negative than the measured ones.", "threshold_shift_of_all_cells_V": {"mean": -0.477, "standard_error": 0.083, "cells": 128, "mean_from_the_stack_with_no_layer": -0.264}, "r2SCAN": {"vacuum_step_hafnia_less_silica_eV": -0.48, "slab_gap_eV": 3.521, "highest_filled_state_shares": {"O": 0.94, "Si": 0.0, "Hf": 0.03, "Li": 0.01, "In": 0.02}, "lowest_empty_state_shares": {"O": 0.55, "Si": 0.1, "Hf": 0.05, "Li": 0.01, "In": 0.28}, "threshold_shift_V": -0.479, "largest_force_left_eV_per_angstrom": 0.102, "dopants": {"In": {"effective_coordination_number": 4.69, "oxygen_bond_angstrom": 2.12, "share_of_its_oxygens_on_Si": 0.6, "share_of_its_oxygens_on_Hf": 0.5}, "Li": {"effective_coordination_number": 3.42, "oxygen_bond_angstrom": 2.027, "share_of_its_oxygens_on_Si": 0.89, "share_of_its_oxygens_on_Hf": 0.11}}, "Si_O_Si_bridges": 40, "oxygens_on_one_Si": 15, "O_O_bonds": 0}, "structure_from_the_learned_potentials": {"cell_angstrom": [10.5, 10.5, 27.0], "elements": "O O O Si O O Si Si O O O O O O Si O O Si Si O O O Si O O Si Si Si Si O O O Si Si O O O O O O O O O Si O Si O O O O O O Si Si Si O Si O Si O Si O O Si O Si Si O O O O O O O Hf O O O Hf O O O Hf O O O O Hf Hf Hf O Hf Hf Hf O Hf Hf O Hf O Hf Hf O O O Hf Hf O O O O O Hf O O O Hf O O O Hf Hf O Hf O Hf Hf O O O O O O O O O Hf O O O O O O O Li In O Li In O O O", "tags": "00101011101100111000011000001111010101111000110011001100011111110000110021212221121112122211212111211121221221111212221222212111111222112222121211111111", "positions_angstrom": [[1.993, 1.491, 8.665], [4.124, 2.274, 7.268], [7.945, 6.841, 14.024], [9.264, 4.665, 5.743], [8.952, 8.981, 9.852], [5.684, 2.677, 5.236], [4.732, 10.352, 9.319], [4.467, 2.725, 10.509], [8.243, 0.928, 10.145], [8.797, 4.752, 7.298], [7.335, 8.415, 11.992], [0.918, 5.68, 9.355], [2.145, 7.383, 7.728], [10.11, 0.345, 8.42], [6.789, 4.468, 10.905], [9.528, 7.207, 11.756], [3.496, 3.567, 9.482], [0.971, 0.713, 7.657], [4.201, 2.12, 5.662], [4.209, 0.537, 5.3], [8.827, 8.846, 5.753], [10.163, 1.222, 14.372], [8.682, 10.34, 9.028], [0.707, 1.694, 6.374], [6.186, 9.282, 5.733], [2.077, 8.446, 6.495], [9.853, 7.606, 6.063], [4.667, 9.713, 6.121], [5.061, 1.422, 16.928], [4.802, 7.781, 11.673], [7.266, 5.808, 11.611], [6.842, 4.607, 9.252], [0.854, 7.152, 8.692], [0.086, 2.466, 13.352], [7.365, 2.613, 7.367], [3.514, 2.068, 11.603], [4.688, 10.034, 7.709], [3.21, 3.969, 13.498], [2.529, 6.3, 11.415], [0.861, 8.147, 10.005], [4.034, 1.521, 14.096], [10.065, 7.369, 7.689], [2.804, 2.816, 5.089], [7.881, 3.848, 8.285], [5.062, 1.472, 9.659], [8.747, 2.361, 10.715], [1.689, 9.894, 7.1], [1.978, 3.761, 7.366], [1.31, 3.79, 11.19], [5.258, 3.988, 11.184], [3.549, 8.567, 5.82], [7.71, 10.076, 7.756], [3.133, 2.433, 13.155], [1.627, 5.205, 10.725], [2.926, 2.761, 8.235], [8.186, 3.61, 5.07], [1.425, 3.113, 5.981], [5.958, 9.497, 9.97], [8.021, 7.016, 12.446], [5.479, 10.251, 12.424], [5.903, 8.969, 11.525], [9.885, 2.175, 11.865], [7.585, 3.183, 11.468], [10.025, 8.544, 10.973], [9.304, 6.249, 5.327], [7.235, 2.443, 5.745], [7.643, 9.903, 6.146], [7.726, 0.898, 5.454], [9.018, 3.232, 9.352], [3.329, 9.908, 9.975], [0.268, 4.088, 5.41], [0.856, 7.983, 5.512], [8.242, 4.754, 21.877], [1.769, 8.146, 17.425], [1.698, 3.001, 21.501], [9.507, 3.057, 16.39], [8.24, 1.255, 21.873], [0.227, 10.002, 20.116], [9.613, 8.252, 20.402], [5.544, 8.637, 14.701], [7.256, 8.04, 17.027], [0.225, 3.004, 20.114], [4.401, 10.067, 14.046], [0.186, 8.353, 14.402], [7.226, 4.934, 17.025], [2.95, 10.009, 19.918], [4.711, 6.369, 16.477], [1.699, 10.002, 21.503], [1.699, 6.501, 21.497], [6.95, 6.502, 21.505], [4.446, 2.868, 16.449], [2.719, 3.103, 17.846], [4.365, 8.254, 20.4], [2.886, 9.924, 17.691], [2.993, 8.254, 21.869], [0.858, 10.036, 13.782], [8.374, 6.4, 17.781], [9.423, 8.338, 18.277], [6.946, 3.002, 21.502], [1.634, 1.134, 18.01], [8.108, 3.2, 17.729], [0.596, 4.631, 15.93], [0.55, 1.253, 21.929], [6.682, 1.332, 17.193], [2.993, 4.752, 21.868], [9.613, 1.252, 20.402], [0.167, 1.312, 16.581], [5.802, 8.256, 21.93], [5.475, 3.001, 20.112], [2.706, 9.41, 13.159], [9.22, 1.23, 18.219], [4.381, 0.074, 16.238], [8.05, 9.862, 17.763], [2.951, 6.504, 19.914], [1.578, 2.814, 16.103], [5.477, 6.504, 20.115], [4.36, 1.252, 20.402], [0.552, 4.755, 21.927], [0.154, 9.682, 11.904], [8.201, 10.003, 19.918], [6.948, 10.002, 21.502], [9.611, 4.753, 20.402], [8.243, 8.252, 21.875], [6.274, 6.978, 15.257], [0.552, 8.25, 21.928], [3.125, 6.435, 17.679], [0.111, 8.338, 16.351], [4.069, 8.328, 18.305], [0.083, 3.909, 14.022], [9.91, 6.395, 16.422], [1.479, 10.191, 15.857], [8.199, 6.502, 19.919], [0.227, 6.502, 20.108], [5.801, 4.752, 21.926], [9.388, 10.028, 16.346], [9.323, 4.682, 18.4], [4.364, 4.752, 20.398], [5.799, 1.252, 21.928], [2.946, 2.998, 19.914], [2.992, 1.254, 21.877], [4.026, 4.682, 18.348], [8.197, 3.006, 19.918], [5.432, 5.7, 14.006], [5.479, 10.003, 20.109], [4.442, 5.902, 12.397], [4.126, 4.687, 15.189], [4.203, 1.249, 18.326], [1.542, 1.969, 10.947], [2.872, 8.389, 11.246], [2.279, 5.72, 15.724], [1.524, 4.708, 17.856], [1.599, 1.785, 13.071]]}, "structure_after_r2SCAN": {"cell_angstrom": [10.5, 10.5, 27.0], "elements": "O O O Si O O Si Si O O O O O O Si O O Si Si O O O Si O O Si Si Si Si O O O Si Si O O O O O O O O O Si O Si O O O O O O Si Si Si O Si O Si O Si O O Si O Si Si O O O O O O O Hf O O O Hf O O O Hf O O O O Hf Hf Hf O Hf Hf Hf O Hf Hf O Hf O Hf Hf O O O Hf Hf O O O O O Hf O O O Hf O O O Hf Hf O Hf O Hf Hf O O O O O O O O O Hf O O O O O O O Li In O Li In O O O", "tags": "00101011101100111000011000001111010101111000110011001100011111110000110021212221121112122211212111211121221221111212221222212111111222112222121211111111", "positions_angstrom": [[1.993, 1.491, 8.665], [4.124, 2.274, 7.268], [7.713, 6.683, 13.998], [9.264, 4.665, 5.743], [8.892, 8.916, 9.79], [5.684, 2.677, 5.236], [4.662, 10.259, 9.327], [4.362, 2.61, 10.545], [8.16, 0.89, 10.087], [8.797, 4.752, 7.298], [7.247, 8.339, 11.989], [0.894, 5.65, 9.286], [2.145, 7.383, 7.728], [10.11, 0.345, 8.42], [6.705, 4.365, 10.906], [9.378, 7.067, 11.699], [3.493, 3.538, 9.497], [0.971, 0.713, 7.657], [4.201, 2.12, 5.662], [4.209, 0.537, 5.3], [8.827, 8.846, 5.753], [9.926, 0.915, 14.296], [8.681, 10.31, 9.013], [0.707, 1.694, 6.374], [6.186, 9.282, 5.733], [2.077, 8.446, 6.495], [9.853, 7.606, 6.063], [4.667, 9.713, 6.121], [4.654, 1.081, 16.871], [4.727, 7.617, 11.616], [7.1, 5.74, 11.582], [6.787, 4.523, 9.254], [0.854, 7.152, 8.692], [-0.093, 2.178, 13.335], [7.365, 2.613, 7.367], [3.329, 1.961, 11.569], [4.688, 10.034, 7.709], [2.922, 3.748, 13.509], [2.447, 6.145, 11.388], [0.788, 8.083, 10.04], [3.915, 1.318, 14.031], [10.065, 7.369, 7.689], [2.804, 2.816, 5.089], [7.881, 3.848, 8.285], [4.967, 1.369, 9.696], [8.704, 2.299, 10.672], [1.689, 9.894, 7.1], [1.978, 3.761, 7.366], [1.157, 3.67, 11.051], [5.209, 3.816, 11.236], [3.549, 8.567, 5.82], [7.71, 10.076, 7.756], [2.948, 2.218, 13.146], [1.538, 5.086, 10.653], [2.926, 2.761, 8.235], [8.186, 3.61, 5.07], [1.425, 3.113, 5.981], [5.88, 9.384, 9.959], [7.88, 6.91, 12.432], [5.303, 10.089, 12.398], [5.8, 8.837, 11.502], [9.826, 1.981, 11.793], [7.584, 3.136, 11.461], [9.884, 8.424, 10.956], [9.304, 6.249, 5.327], [7.235, 2.443, 5.745], [7.643, 9.903, 6.146], [7.726, 0.898, 5.454], [9.003, 3.2, 9.338], [3.248, 9.766, 9.925], [0.268, 4.088, 5.41], [0.856, 7.983, 5.512], [7.788, 4.387, 21.811], [1.347, 7.79, 17.36], [1.244, 2.634, 21.435], [9.11, 2.702, 16.326], [7.786, 0.888, 21.807], [-0.228, 9.636, 20.05], [9.159, 7.885, 20.337], [5.287, 8.353, 14.59], [6.877, 7.696, 16.955], [-0.23, 2.637, 20.048], [4.199, 9.842, 13.996], [-0.06, 8.044, 14.327], [6.839, 4.596, 16.914], [2.495, 9.642, 19.852], [4.362, 6.121, 16.408], [1.245, 9.635, 21.438], [1.245, 6.134, 21.431], [6.495, 6.135, 21.439], [4.057, 2.538, 16.431], [2.307, 2.755, 17.789], [3.911, 7.887, 20.334], [2.463, 9.583, 17.633], [2.539, 7.887, 21.804], [0.643, 9.744, 13.79], [7.976, 6.038, 17.727], [9.011, 7.979, 18.205], [6.491, 2.634, 21.436], [1.203, 0.793, 17.988], [7.688, 2.847, 17.639], [0.231, 4.306, 15.916], [0.096, 0.886, 21.864], [6.271, 0.981, 17.131], [2.539, 4.384, 21.802], [9.158, 0.885, 20.336], [-0.225, 0.974, 16.543], [5.348, 7.889, 21.864], [5.021, 2.634, 20.046], [2.508, 9.172, 13.131], [8.795, 0.867, 18.147], [3.99, -0.256, 16.151], [7.668, 9.518, 17.693], [2.497, 6.137, 19.848], [1.187, 2.456, 16.061], [5.023, 6.137, 20.049], [3.906, 0.884, 20.336], [0.098, 4.388, 21.861], [-0.07, 9.564, 11.915], [7.746, 9.636, 19.853], [6.494, 9.635, 21.436], [9.157, 4.386, 20.336], [7.789, 7.885, 21.809], [5.989, 6.698, 15.193], [0.098, 7.883, 21.862], [2.749, 6.117, 17.609], [-0.288, 7.975, 16.268], [3.642, 7.994, 18.233], [-0.191, 3.617, 13.991], [9.518, 6.044, 16.361], [1.124, 9.866, 15.856], [7.745, 6.135, 19.853], [-0.227, 6.135, 20.042], [5.346, 4.385, 21.861], [9.008, 9.678, 16.263], [8.89, 4.321, 18.33], [3.91, 4.385, 20.332], [5.345, 0.885, 21.862], [2.492, 2.631, 19.849], [2.537, 0.887, 21.812], [3.605, 4.348, 18.265], [7.743, 2.639, 19.852], [5.196, 5.375, 13.974], [5.025, 9.636, 20.043], [4.302, 5.706, 12.353], [3.851, 4.412, 15.198], [3.782, 0.869, 18.253], [1.375, 1.848, 10.918], [2.805, 8.239, 11.204], [1.927, 5.378, 15.724], [1.079, 4.33, 17.825], [1.435, 1.532, 13.081]]}, "run_times": ["melt and quench of 2 cells with the learned potential PET-MAD, 64 runs (152 atoms): 3,425 to 6,943 s each on 4 vCPUs (AMD EPYC, Intel Xeon).", "r²SCAN relaxation, 128 runs (152 atoms): 103 to 882 s each on 16 vCPUs (AMD EPYC, Intel Xeon).", "HSE06 single point, 4 runs (152 atoms): 341 to 690 s each on 16 vCPUs (AMD EPYC, Intel Xeon)."]}